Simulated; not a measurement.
{"material": "amorphous Si₅₀Al₃₇Mg₁₃ oxide", "nominal_atomic_percent": {"Al": 13.78, "Mg": 4.84, "O": 62.76, "Si": 18.62}, "how_its_cells_were_made": "The learned potential PET-MAD-S 1.6 cooled 6 melts of about 102 atoms (starting temperature 4000 to 4300 K) at 88 to 94 K/ps, with its pressure corrected to DFT's, to 45% of their starting temperature, and then to 300 K in a few ps. VASP, in r²SCAN+rVV10 without spin, then relaxed each glass's atoms and volume at 0 K. Springs kept the hot anions from pairing. So fast a quench leaves more disorder than a real glass has, and the composition may really crystallise or unmix.", "cell": "Number 2 of 6. One cell's values scatter about the glass's.", "atoms_in_the_cell": {"Al": 14, "Mg": 5, "O": 64, "Si": 19}, "structure": {"method": "A learned potential's quench, last relaxed in r²SCAN+rVV10 by our DFT code.", "cubic_cell_side_angstrom": 11.151, "positions_angstrom": {"Al": [[7.77, 3.29, 2.25], [6.9, 5.52, 4.16], [2.91, 4.1, 10.63], [10.4, 1.03, 8.19], [6.85, 0.39, 1.35], [0.61, 2.12, 2.31], [9.52, 9.3, 3.38], [4.8, 1.56, 10.17], [2.02, 1.4, 9.15], [2.44, 8.07, 6.48], [8.81, 0.35, 5.35], [3.75, 5.48, 5.06], [8.7, 6.25, 6.41], [9.43, 0.5, 2.01]], "Mg": [[7.6, 8.69, 5.38], [7.45, 1.71, 9.62], [3.31, 2.53, 4.81], [0.59, 4.5, 6.02], [6.1, 1.01, 5.12]], "O": [[2.17, 1.76, 1.61], [3.25, 1.77, 8.02], [7.91, 1.54, 2.2], [2.64, 5.08, 6.42], [8.38, 6.06, 10.9], [0.74, 3.78, 2.77], [4.34, 1.09, 3.92], [7.21, 6.07, 2.53], [10.57, 4.66, 10.39], [8.43, 4.52, 6.53], [0.85, 8.16, 1.1], [9.63, 8.91, 5.19], [5.41, 7.76, 3.12], [5.55, 8.82, 5.52], [9.22, 11.05, 3.71], [8.21, 7.64, 7.43], [5.69, 1.62, 8.62], [7.92, 8.64, 3.06], [10.33, 2.74, 8.51], [5.4, 5.24, 4.91], [6.09, 9.23, 7.99], [4.9, 2.51, 6.07], [3.17, 0.86, 10.45], [0.4, 1.25, 3.86], [7.74, 6.73, 5.07], [10.34, 0.88, 6.3], [3.03, 4.38, 3.83], [2.61, 4.67, 1.06], [7.9, 3.98, 3.97], [3.77, 10.86, 1.54], [7.97, 1.95, 5.51], [1.05, 8.42, 5.55], [7.09, 3.39, 10.35], [8.06, 9.19, 9.61], [6.03, 10.75, 2.66], [8.37, 10.83, 0.58], [10.46, 6.37, 5.84], [4.47, 3.21, 10.76], [6.72, 7.88, 0.77], [2.02, 7.11, 7.84], [1.4, 10.6, 0.46], [3.49, 7.3, 5.05], [1.56, 6.26, 2.84], [9.01, 0.43, 9.21], [7.42, 10.61, 5.74], [6.53, 7.1, 9.39], [0.74, 4.77, 8.06], [1.45, 2.61, 5.84], [1.51, 3.03, 9.9], [6.13, 3.48, 1.7], [3.52, 9.25, 7.08], [9.02, 3.98, 1.33], [10.39, 9.97, 1.96], [10.56, 1.51, 1.27], [3.08, 5.1, 9.23], [3.78, 9.67, 3.83], [10.25, 3.25, 5.22], [10.42, 9.64, 10.54], [4.99, 0.11, 6.65], [0.74, 0.43, 8.69], [5.72, 5.51, 0.06], [10.72, 7.76, 3.42], [6.09, 0.84, 11.03], [10.43, 6.14, 1.37]], "Si": [[2.03, 4.7, 2.55], [7.25, 8.27, 8.57], [2.58, 0.46, 0.81], [0.13, 3.79, 9.26], [0.34, 7.03, 2.14], [8.6, 3.43, 5.37], [4.68, 1.59, 7.34], [0.21, 9.59, 0.71], [4.45, 10.93, 3.0], [6.85, 6.61, 10.89], [4.54, 8.35, 4.32], [2.24, 5.55, 7.97], [5.03, 9.65, 6.87], [6.87, 7.63, 2.36], [0.13, 1.9, 5.28], [9.55, 5.16, 0.43], [5.94, 3.91, 0.16], [10.82, 7.81, 5.13], [8.97, 10.3, 10.29]]}}, "density": {"method": "The volume that VASP's r²SCAN+rVV10 gave after the learned potential's quench.", "known_error": "It was 4% from the measured density (root mean square) in 45 oxide glasses and dense films.", "g_per_cm3": 2.46}, "thermal_conductivity": {"method": "Calculated by the harmonic theory of Allen and Feldman, in r²SCAN+rVV10 without spin, by our plane-wave PAW DFT code. That relaxed the cell's atoms again at its volume, to 0.003 eV/Å, and found its force constants by perturbation theory, at 500 eV and Γ. They were interpolated to 4×4×4 wavevectors, with the long-ranged forces of the Born charges. A mode's diffusivity sums its couplings to the others by the heat flux, and we gave that sum's delta function a Gaussian's standard deviation of 1.4 meV, which is four spacings of the lower half of the modes. The modes have Bose–Einstein statistics, and the structure is frozen at every temperature. Anharmonicity, the long free paths of sound waves, any electrons' heat and a film's interfaces are left out.", "known_error": "It usually reads low, and it failed its check on films. For about 55 bulk oxide glasses at room temperature, it gave a median 0.8 of the measured value, and 0.65 to 1.1 for eight in ten. About a quarter of those were measured as diffusivities, which we multiplied by our own heat capacities. For 19 oxide and nitride films the median was 0.8 too, but that range was 0.5 to 1.6, and it predicted the changes between one laboratory's films no better than assuming none. In–Zn and In–Ga–Zn oxides read 0.45 to 0.75, and no oxide of Hf or Zr could be checked. Other temperatures are nearly unchecked, and the cold values can be much lower still, as Si₃N₄'s was at 100 K.", "at_300_k_w_per_m_k": 0.995, "along_x_y_and_z_at_300_k_w_per_m_k": [0.993, 0.982, 1.01], "by_temperature_w_per_m_k": {"100 K": 0.475, "150 K": 0.678, "200 K": 0.82, "250 K": 0.92, "300 K": 0.995, "400 K": 1.09, "500 K": 1.15, "600 K": 1.19}}, "dielectric_response": {"method": "Perturbation theory in r²SCAN+rVV10 by our DFT code, on a shifted 2×2×2 mesh, with the ions' part from the harmonic modes at Γ. One soft mode can dominate that part in a cell.", "known_error": "These weren't themselves checked against measurements. In 356 oxide cells both constants were a median 2% above those of a method in VASP, whose static constant erred by about 25% against measured oxides. That one was 1.6 to 1.8 times too high for five of nine films with much La or Zr, and only 0.4 to 0.6 of the four highest measured constants, those of Nb₂O₅, SrTa₂O₆, LaLuO₃ and a bismuth borate.", "electronic_dielectric_constant": 2.34, "static_dielectric_constant": 5.53, "mean_born_charges_e": {"Al": 2.62, "Mg": 2.03, "O": -1.66, "Si": 3.14}}, "run_times": ["r²SCAN+rVV10 relaxation, perturbation theory with a field and Allen–Feldman sums in our DFT code (102 atoms): 429 s on 16 vCPUs (AMD EPYC)."]}